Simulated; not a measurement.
{"formula": "Rb3Ca2USe6", "space_group": "C2/m", "property": "altermagnetism and spin splitting", "method": {"name": "r²SCAN+rVV10", "program": "dft", "known_error": "Its classing of a given order agreed with a second analysis for all 137 antiferromagnets in our tests, so it is as sure as the calculated order and structure."}, "notes": ["These values belong to the calculated collinear order, which may well not be the real one, and another order would have others.", "The values leave out spin–orbit coupling.", "The remaining notes are on the crystal's structure and ground state.", "A partly filled 5f shell has several states in r²SCAN, and a calculation can end in one that is up to 0.1 eV per atom above the lowest, with another gap and another ranking of the magnetic orders.", "The moments on uranium are the spins alone, without the orbital moment, which opposes the spin and is usually as large or larger. The real moments on uranium, and their order, may be quite different, or they may vanish.", "r²SCAN puts the filled 5f levels of uranium too high and the empty ones too low, so the real gap may be much wider than r²SCAN's.", "With spin–orbit coupling a gap in r²SCAN+rVV10 is usually too narrow, so it needn't be nearer the real one than the gap without.", "r²SCAN+rVV10 can choose the wrong magnetic order, or give one to a crystal that really has none."], "caution": "The crystal's structure or ground state is in some doubt; see the notes after the results.", "structure": {"cell": {"a": 7.368, "b": 12.751, "c": 8.228, "beta": 107.3}, "sites": [["Rb", "2a", 0, 0, 0], ["Rb", "4g", 0, 0.3266, 0], ["Ca", "4h", 0, 0.166, 0.5], ["U", "2d", 0, 0.5, 0.5], ["Se", "4i", 0.2543, 0, 0.6995], ["Se", "8j", 0.2223, 0.3432, 0.6967]], "relaxed_in": "r²SCAN+rVV10", "starting_structure": "a calculated one from the Alexandria database"}, "values": {"is_altermagnet": false, "largest_spin_moment_within_a_sphere_μB": 1.35}, "ground_state": {"method": "r²SCAN+rVV10", "program": "dft", "energy_above_hull_meV_per_atom": 0, "magnetic_order": "antiferromagnetic"}, "notes_on_the_results": {"notes": ["In the calculated order, spins are opposed in 2/3 of the U–U pairs at 7.37 Å and in none at 8.23 Å. The real crystal's pattern can be another.", "It isn't an altermagnet, since a translation takes one spin's atoms to the other's, which makes the two spins' bands the same at every k-point. None of the orders that were searched is one.", "The remaining notes are on the crystal's structure and ground state.", "The spins lie 7.4 Å or more apart and hardly couple, so they would be paramagnetic at all but the lowest temperatures.", "The ground state's band edges weren't searched for again with spin–orbit coupling, so its gap with that may be too wide."]}}